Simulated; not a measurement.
{"formula": "Sc2S3", "space_group": "R-3", "property": "Bader charges", "method": {"name": "r²SCAN, with Bader's analysis of the density", "program": "our DFT code", "known_error": "In our tests on over 100 crystals, our DFT code's and VASP's mean charges of an element differed by 0.01 e in the median, and by about 0.3 e at most, in perchlorates, where our DFT code's match a calculation with all the electrons."}, "notes": ["A Bader charge is not an oxidation state: in a salt it's usually smaller, and in an alloy it also counts how the atoms share the space.", "Our own script averages the atoms' charges, and gives any maximum of the density on a bond between two like atoms of a non-metal or metalloid to those atoms.", "The remaining notes are on the crystal's structure and ground state.", "The gap in r²SCAN is typically 20 to 30% too narrow, by our tests."], "caution": "The crystal's structure or ground state is in some doubt; see the notes after the results.", "structure": {"cell": {"a": 6.425, "c": 18.255}, "sites": [["Sc", "3a", 0, 0, 0], ["Sc", "3b", 0, 0, 0.5], ["Sc", "6c", 0, 0, 0.1816], ["S", "18f", 0.0121, 0.3202, 0.0884]], "relaxed_in": "r²SCAN", "starting_structure": "a calculated one from the Alexandria database"}, "values": {"mean_charges_e": {"Sc": 1.88, "S": -1.26}, "mean_basin_volumes_Å3": {"Sc": 10.1, "S": 29.5}}, "ground_state": {"method": "r²SCAN", "program": "our DFT code", "energy_above_hull_meV_per_atom": 22, "magnetic_order": "none"}, "notes_on_the_results": {"notes": ["The remaining notes are on the crystal's structure and ground state.", "The crystal lies 22 meV per atom above another structure of this formula, one from the Materials Project in space group Fddd."]}, "run_times": {"this_property": ["Our DFT code, r²SCAN single point with Bader charges (10 atoms, 200 k-points): 19 s on 4 vCPUs (AMD EPYC)."]}}